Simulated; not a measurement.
{"formula": "KNaRuCl6", "space_group": "P-31c", "property": "band gap", "method": {"name": "HSE06, without phonons or spin–orbit coupling", "program": "dft", "known_error": "In our one test on a magnet of a 4d or 5d metal HSE06's gap was about 2 eV wider than the measured one, and in 44 magnetic insulators of 3d metals it missed by 0.7 eV on average."}, "notes": ["Whether the gap is direct is judged in the zone of the magnetic cell, which is twice as large as the crystal's primitive cell and folds its bands.", "The remaining notes are on the crystal's structure and ground state.", "r²SCAN+rVV10 can choose the wrong magnetic order, or give one to a crystal that really has none."], "caution": "The crystal's structure or ground state is in some doubt; see the notes after the results.", "values": {"band_gap_eV": 1.85, "gap_type": "indirect", "least_direct_gap_eV": 1.88}, "structure": {"cell": {"a": 6.773, "c": 12.439}, "sites": [["K", "2b", 0, 0, 0], ["Na", "2c", "1/3", "2/3", 0.25], ["Ru", "2d", "2/3", "1/3", 0.25], ["Cl", "12i", 0.0468, 0.3921, 0.6406]], "relaxed_in": "r²SCAN+rVV10", "starting_structure": "a calculated one from the Alexandria database"}, "ground_state": {"method": "r²SCAN+rVV10", "program": "dft", "energy_above_hull_meV_per_atom": 58, "band_gap_eV": 0.48, "magnetic_order": "antiferromagnetic"}, "notes_on_the_results": {"notes": ["The remaining notes are on the crystal's structure and ground state.", "A distortion to a lower symmetry strains the crystal by up to 0.3% and shifts atoms by up to 0.03 Å, which is averaged out in the structure that is given.", "The ground state leaves out spin–orbit coupling, which is strong on Ru, and can change or remove the moments, and with them the order and any gap."]}, "run_times": {"this_property": ["HSE06 single point with band energies (36 atoms, 6 k-points, bands at 6 k-points, spin-polarised): 2.5 min on 32 vCPUs (Intel Xeon)."]}}